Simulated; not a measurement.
{"formula": "Ba6IrS2I3", "space_group": "C2/m", "property": "Mössbauer parameters", "of": {"nucleus": "193Ir"}, "method": {"name": "r²SCAN+rVV10", "program": "our DFT code", "known_error": "In our tests its isomer shifts missed 7 measured ones by 0.12 mm/s on average, of a range of 2.5, but none was in an alloy."}, "notes": ["The parameters are for atoms at rest. They are calculated with harder PAW data than usual. Velocities are for the γ ray of 73 keV. The splitting has the sign of eQVzz, for the ground level's tabulated quadrupole moment Q of +751 mb (Stone, IAEA, INDC(NDS)-0833, 2021).", "The hyperfine field rests on the calculated magnetic order, leaves out its orbital and dipolar parts, which can be as large, and isn't given as a value. It has hardly been tested at this nucleus, and may be several times off.", "The isomer shift is against Ir metal, from the density at the nucleus by a straight line that is fitted to the measured shifts of 7 sites. So few sites make the known error itself unsure, and five of them are complex ions, which we calculated in salts of our own choice. We have compared this nucleus's splitting with measurement in only one oxide, where they agreed.", "Spin–orbit coupling is left out, which can move the gradients at and beside Ir and I. In our tests it moved some heavy elements' by next to nothing, and Bi's in Bi₂Se₃ by over half.", "The gradients are those of the magnetic state, whose order, uneven filling of the orbitals or slight distortion can give a site a gradient or an asymmetry that the structure's symmetry forbids.", "In our repeats, our DFT code's and VASP's largest splittings of this nucleus differed by over a quarter in 8 of 34 crystals.", "Where the asymmetry is near 1, the signs and Vzz's axis say little.", "The remaining notes are on the crystal's structure and ground state.", "r²SCAN+rVV10 can give a metal moments that are too large, or that the real one lacks, and can choose the wrong order."], "caution": "The crystal's structure or ground state is in some doubt; see the notes after the results.", "values": {"sites": {"Ir": {"isomer_shift_mm_per_s": 2.97, "contact_hyperfine_field_T": null}}}, "structure": {"cell": {"a": 8.037, "b": 13.809, "c": 8.682, "beta": 108.5}, "sites": [["Ba", "4i", 0.2636, 0, 0.7969], ["Ba", "8j", 0.224, 0.1574, 0.1973], ["Ir", "2a", 0, 0, 0], ["S", "4g", 0, 0.3307, 0], ["I", "2d", 0, 0.5, 0.5], ["I", "4h", 0, 0.1713, 0.5]], "relaxed_in": "r²SCAN+rVV10", "starting_structure": "a calculated one from the Alexandria database"}, "ground_state": {"method": "r²SCAN+rVV10", "program": "our DFT code", "energy_above_hull_meV_per_atom": 6, "magnetic_order": "ferromagnetic", "kind_of_order_is_decided_in_this_method": false}, "notes_on_the_results": {"notes": ["At Ir the calculation gives a contact hyperfine field of −82.8 T, counted as positive along the crystal's net spin moment.", "By Löwdin's projections, Ir's d orbitals hold 8.26 electrons, and dxy + dx²−y² − (dxz + dyz)/2 − dz² is −0.01, with z along the axis of Vzz. These counts move charge from anions to cations, so they compare only between sites with like neighbours, and to about 0.03 electron. A positive imbalance makes Vzz more positive, but uneven p orbitals, which aren't counted, often outweigh it.", "The remaining notes are on the crystal's structure and ground state.", "The magnetic order is undecided, since a rougher run with opposed spins, which are slight within the atomic spheres, ended near or below parallel spins and wasn't followed up."]}, "run_times": {"this_property": ["Our DFT code, r²SCAN+rVV10 single point with electric field gradients, 2 runs (12 atoms, spin-polarised, 800 eV cutoff): 5.3 min (192 k-points) and 10 min (448 k-points) on 16 vCPUs (Intel Xeon).", "Our DFT code, r²SCAN+rVV10 single point (12 atoms, 192 k-points, spin-polarised): 2.4 min on 16 vCPUs (Intel Xeon).", "Together these used 4.8 vCPU-hours."]}}